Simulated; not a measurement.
{"formula": "Ca2Rh5Sn4", "space_group": "Fmmm", "property": "relaxed structure and formation energy", "method": {"name": "r²SCAN", "program": "dft", "known_error": "On alloys and other crystals with few anions or none in our tests, it missed measured formation enthalpies by 0.05 eV per atom and volumes by 1.5% on average. Its competing phases and elements may have used any of our builds. Put on one zero, their energies agreed within 0.13 meV per atom in nine of ten, but about one magnetic run in fifty ended in another state."}, "notes": ["A learned potential took the relaxation's first steps, and DFT finished it. No distortion of lower symmetry was looked for, except any that an order of spins or orbitals brings, so the crystal may be unstable against one.", "The values with spin–orbit coupling rest on a further run, with no atom moved. All the others leave it out.", "The hull is built from a list of measured and predicted phases of these elements, in the same method. Most of those were relaxed by a learned potential and then loosely by DFT, which in a few left the potential's cell as it was.", "In our tests the cohesive energies of 22 transition metals missed by 0.4 eV per atom on average, and a compound carries its elements' errors in proportion.", "The states at the Fermi level are averaged over about 0.1 eV.", "A label such as Rh1 counts that element's sites, in the structure's order.", "The formation energy is relative to fcc Ca, fcc Rh and grey Sn.", "Our list of phases has no other structure of this formula, so none was compared.", "r²SCAN puts grey tin, the reference for Sn, about 0.1 eV per atom too far below white tin, the metal (against the real difference in Mehl et al., arXiv:2010.07168). So a metal's formation energy can be about 0.1 eV too high for each Sn atom, as our fit to measured intermetallics also finds, with a wide scatter. That changes its energy above the hull only where elemental Sn is a competing phase."], "values": {"formation_energy_eV_per_atom": -0.574, "energy_above_hull_meV_per_atom": 54, "cohesive_energy_eV_per_atom": 4.61, "band_gap_eV": 0.0, "states_at_fermi_level_per_eV_per_atom": 0.4, "unenhanced_sommerfeld_coefficient_mJ_per_K2_per_mol_of_atoms": 0.95, "density_g_per_cm3": 7.62, "volume_Å3_per_atom": 21.2, "magnetic_order": "none", "formation_energy_with_spin_orbit_eV_per_atom": -0.571, "band_gap_with_spin_orbit_eV": 0.0, "states_at_fermi_level_with_spin_orbit_per_eV_per_atom": 0.41, "dimensions_of_bonding": 3, "is_polar": false, "nearest_neighbours_Å": {"Rh–Sn": 2.57, "Ca–Sn": 3.38}, "neighbours": {"Ca": "6 Sn (4 at 3.38 and 2 at 3.41 Å), 10 Rh (4 at 3.42, 2 at 3.45 and 4 at 3.61 Å) and 1 Ca at 3.59 Å", "Rh1": "4 Sn at 2.60 Å, 4 Rh at 2.91 Å and 4 Ca at 3.45 Å", "Rh2": "4 Sn at 2.66 Å, 4 Rh (2 at 2.91 and 2 at 2.95 Å) and 4 Ca at 3.42 Å", "Rh3": "4 Sn at 2.57 Å, 2 Rh at 2.95 Å and 4 Ca at 3.61 Å", "Sn": "5 Rh (2 at 2.57, 1 at 2.60 and 2 at 2.66 Å), 1 Sn at 3.25 Å and 3 Ca (2 at 3.38 and 1 at 3.41 Å)"}, "lowest_mixture_of_other_formulas": [{"formula": "CaRh3Sn2", "space_group": "P6mm", "share_of_atoms": 0.545, "formation_energy_eV_per_atom": -0.603, "structure_is_from": "Alexandria"}, {"formula": "CaRh2Sn2", "space_group": "P4/nmm", "share_of_atoms": 0.455, "formation_energy_eV_per_atom": -0.658, "structure_is_from": "Alexandria"}], "energy_above_that_mixture_meV_per_atom": 54}, "structure": {"cell": {"a": 5.9, "b": 10.052, "c": 15.728}, "sites": [["Ca", "8i", 0, 0, 0.3858], ["Rh", "4a", 0, 0, 0], ["Rh", "8e", 0.25, 0.25, 0], ["Rh", "8f", 0.25, 0.25, 0.25], ["Sn", "16m", 0, 0.1615, 0.1289]], "relaxed_in": "r²SCAN", "before_relaxation": {"source": "a calculated one from the Alexandria database", "space_group": "Fmmm", "cell": {"a": 5.943, "b": 10.122, "c": 15.86}, "sites": [["Ca", "8i", 0, 0, 0.3869], ["Rh", "4a", 0, 0, 0], ["Rh", "8e", 0.25, 0.25, 0], ["Rh", "8f", 0.25, 0.25, 0.25], ["Sn", "16m", 0, 0.1601, 0.1293]]}}, "notes_on_the_results": {"notes": ["No lower state came from starting with parallel spins."]}, "run_times": {"relaxation_and_ground_state": ["The learned potential PET-MAD, first guess at the structure, which DFT may not use (11 atoms): 11 s on 4 vCPUs (Intel Xeon).", "r²SCAN single point, 4 runs (11 atoms): from 12 s (135 k-points, light settings) to 24 s (135 k-points, spin-polarised, light settings) on 4 vCPUs (AMD EPYC), summing to 75 s.", "r²SCAN single point (11 atoms, 448 k-points): 12 s on 16 vCPUs (AMD EPYC).", "r²SCAN relaxation (11 atoms, 192 k-points, 5 steps): 14 s on 16 vCPUs (AMD EPYC).", "r²SCAN single point with band energies (11 atoms, 192 k-points, bands at 198 k-points): 18 s on 16 vCPUs (AMD EPYC).", "r²SCAN single point with density of states (11 atoms, 5×5×5 k-mesh, 10×10×10 k-mesh for the density of states): 11 s on 16 vCPUs (AMD EPYC).", "r²SCAN+SOC single point with density of states (11 atoms, 5×5×5 k-mesh, 10×10×10 k-mesh for the density of states): 43 s on 16 vCPUs (AMD EPYC).", "Together these used 32 vCPU-minutes."]}}